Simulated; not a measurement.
{"material": "amorphous SiO₂/largely crystalline HfO₂ with an oxide layer of 75% Ta and 25% Nb", "family": "dipole layers between amorphous silica and largely crystalline hafnia", "design": {"dopant": "Ta", "codopant": "Nb", "share": 25}, "added_cations_1e14_per_cm2": {"Nb": 1.81, "Ta": 5.44}, "method": "Learned potentials made this structure. NEP89 quenched the two films, and PET-MAD relaxed them, and then, with every mass set to 25 u, melted the middle of the stack at 5000 K, held it at 3200 K for 4.5 ps, cooled it to 1400 K in 9 ps and then to 100 K, and relaxed it. r²SCAN at 500 eV (PAW, Γ point, dipole correction) then relaxed it for up to 12 steps, towards 0.12 eV/Å. Atoms tagged 0 stayed where the potentials put them, and those tagged 2 moved as one body. The undoped stacks' and crystalline oxides' values were calculated beforehand in the DFT code, with the same PAW files. A threshold shift is the vacuum step of a blank, which is the same stack with a layer of HfO₂, less this stack's.", "check_against_measurements": "This method missed its check: for six elements, differences between mean shifts were 0.32 V off, where 0.25 was allowed and predicting no change gives 0.44. That supports a large change's direction, and not its size. The other quantities are unchecked. No measured shift was compared for Nb.", "limits": "There is no silicon channel, gate metal or fixed charge, and the layer was put at the interface by hand. The potentials have no explicit long-range electrostatics. PET-MAD's energies favour large dipoles more than r²SCAN's do, so it probably exaggerates differences between layers. The slab's free faces can set its gap. The melt's height is fixed by an assumed volume for each oxide, which the added thickness mostly repeats.", "note": "This is one small glass. Its step scatters from glass to glass by 0.6 to 1.2 V, depending on the layer, so only the mean of many is a prediction. A state's shares are as the DFT code divides it among the atoms, and another division would give other shares.", "zero_of_the_shifts": "The blank only adds HfO₂ to HfO₂, which should shift nothing, yet its vacuum step lies 0.26 ± 0.05 V from that of the stack with no layer, for an unknown cause. So the zero of these shifts is unsure by about that much, and those from the blank were mostly more negative than the measured ones. This layer's mean shift is negative from the blank and positive from the stack with no layer, so the calculation doesn't show which way it moves a threshold.", "threshold_shift_of_all_cells_V": {"mean": -0.196, "standard_error": 0.076, "cells": 127, "mean_from_the_stack_with_no_layer": 0.067}, "r2SCAN": {"vacuum_step_hafnia_less_silica_eV": -1.62, "slab_gap_eV": 3.275, "highest_filled_state_shares": {"O": 0.94, "Si": 0.01, "Hf": 0.03, "Ta": 0.02, "Nb": 0.0}, "lowest_empty_state_shares": {"O": 0.31, "Si": 0.01, "Hf": 0.04, "Ta": 0.18, "Nb": 0.46}, "threshold_shift_V": 0.028, "largest_force_left_eV_per_angstrom": 0.081, "dopants": {"Nb": {"effective_coordination_number": 5.49, "oxygen_bond_angstrom": 1.993, "share_of_its_oxygens_on_Si": 0.17, "share_of_its_oxygens_on_Hf": 0.58}, "Ta": {"effective_coordination_number": 5.05, "oxygen_bond_angstrom": 1.94, "share_of_its_oxygens_on_Si": 0.18, "share_of_its_oxygens_on_Hf": 0.64}}, "Si_O_Si_bridges": 43, "oxygens_on_one_Si": 10, "O_O_bonds": 0}, "structure_from_the_learned_potentials": {"cell_angstrom": [10.5, 10.5, 29.0], "elements": "O O O Si O Si O Si O O O Si Si O Si O Si O O Si O O O Si Si O O O Si Si O Si O Si O Si O Si O Si O O Si O Si O O O O Si O O O O O O O O O O Si O Si O Si O O O O O Si O O O O O Hf O Hf Hf Hf Hf O O O O Hf O O Hf O O Hf O O Hf O O Hf O O O Hf O O O O Hf O Hf Hf O O O Hf O Hf O Hf O Hf O O Hf O O O O O O O O O O Hf Hf O Hf O Hf O O Hf O Ta O O O O O O Nb O O O O O Ta O O Ta O O O O O Ta O O Ta Ta Nb", "tags": "0001011001011100000101101101110001101010100110110100101011000011010100011111211122112121222222122211211121212212221112121112222121121121221221121111111111111111111111111111", "positions_angstrom": [[5.747, 2.725, 7.389], [1.735, 3.892, 5.42], [0.318, 4.396, 7.567], [6.373, 2.954, 8.824], [6.294, 5.914, 7.249], [3.876, 4.377, 10.191], [1.575, 4.949, 12.551], [0.259, 4.372, 5.939], [9.318, 0.576, 5.159], [6.699, 4.972, 11.917], [5.131, 6.697, 5.153], [0.606, 8.512, 11.835], [0.989, 4.99, 8.979], [1.285, 2.262, 12.416], [8.843, 1.992, 5.819], [10.344, 5.91, 5.536], [7.461, 5.685, 8.351], [9.013, 8.357, 5.798], [1.593, 8.544, 7.523], [6.317, 9.179, 11.105], [6.5, 4.325, 5.198], [5.539, 9.063, 9.683], [10.267, 9.828, 12.452], [5.953, 2.95, 5.8], [1.549, 8.084, 9.072], [6.29, 7.659, 11.71], [3.918, 0.04, 8.385], [0.093, 4.755, 10.35], [0.13, 5.346, 11.91], [4.236, 8.956, 8.752], [9.634, 3.344, 5.329], [9.035, 6.769, 6.0], [1.346, 0.962, 8.191], [2.352, 3.526, 12.652], [4.599, 5.807, 10.567], [6.416, 5.857, 5.62], [0.63, 8.787, 10.213], [2.049, 9.017, 6.04], [7.002, 1.599, 9.411], [10.226, 0.905, 8.222], [7.114, 6.407, 9.726], [4.352, 7.884, 7.492], [3.193, 3.701, 6.148], [1.068, 6.574, 8.881], [6.132, 6.207, 11.009], [0.735, 9.336, 5.183], [3.044, 8.325, 9.643], [2.548, 4.519, 9.241], [9.304, 1.963, 7.388], [5.813, 10.209, 13.892], [8.743, 6.346, 7.573], [9.842, 10.011, 7.495], [7.688, 3.483, 14.439], [4.4, 3.028, 5.235], [7.732, 9.918, 10.736], [3.531, 5.275, 6.629], [5.116, 3.48, 9.67], [3.394, 3.512, 11.442], [7.236, 1.981, 5.484], [2.794, 10.474, 6.147], [9.833, 9.723, 5.895], [7.792, 6.409, 5.045], [8.123, 0.965, 10.41], [8.039, 1.95, 11.73], [3.943, 6.858, 6.256], [9.613, 0.996, 9.737], [7.516, 4.09, 8.668], [10.478, 6.985, 11.987], [2.828, 7.73, 5.442], [3.059, 2.506, 7.27], [2.815, 0.906, 7.5], [5.7, 10.145, 12.26], [5.72, 0.202, 19.907], [5.43, 2.651, 13.167], [3.094, 3.302, 14.028], [2.888, 2.42, 16.46], [0.325, 5.466, 23.525], [5.369, 5.342, 19.695], [9.025, 4.093, 18.526], [0.245, 1.52, 19.724], [2.076, 8.131, 22.42], [7.324, 5.467, 23.525], [9.069, 2.72, 20.207], [3.371, 10.414, 18.971], [7.325, 6.719, 21.941], [5.78, 7.204, 16.319], [9.074, 8.13, 22.423], [3.826, 3.161, 18.633], [7.322, 3.995, 22.137], [5.571, 2.879, 22.427], [0.323, 9.245, 22.137], [9.072, 4.319, 23.952], [7.325, 0.214, 23.531], [7.322, 1.468, 21.949], [0.428, 3.014, 18.368], [0.324, 0.214, 23.531], [5.579, 9.567, 23.952], [2.074, 4.317, 23.954], [7.495, 1.885, 16.205], [2.037, 2.2, 20.361], [7.327, 9.248, 22.133], [5.498, 7.866, 20.325], [7.232, 6.689, 19.698], [8.897, 0.156, 19.855], [5.569, 1.511, 23.903], [4.34, 5.039, 17.116], [2.072, 6.759, 23.892], [0.353, 6.577, 19.724], [5.574, 6.762, 23.894], [3.823, 5.467, 23.523], [2.028, 3.99, 17.365], [3.82, 3.994, 22.134], [9.072, 9.566, 23.955], [9.076, 1.509, 23.903], [7.06, 8.774, 16.351], [9.204, 8.023, 20.083], [4.941, 9.249, 18.703], [2.071, 1.507, 23.905], [4.198, 2.067, 15.089], [5.571, 4.321, 23.949], [3.899, 1.54, 19.864], [7.225, 8.293, 18.454], [2.018, 6.07, 16.547], [2.072, 2.876, 22.43], [0.324, 6.718, 21.939], [3.824, 6.719, 21.939], [2.076, 9.565, 23.95], [0.998, 8.123, 15.12], [9.076, 6.76, 23.897], [0.329, 0.015, 18.383], [2.038, 7.691, 20.384], [0.324, 1.467, 21.947], [3.23, 8.75, 16.312], [10.323, 5.542, 17.843], [9.072, 2.879, 22.428], [3.59, 6.417, 19.9], [3.821, 1.468, 21.947], [5.577, 8.131, 22.42], [5.673, 2.748, 20.269], [3.826, 0.214, 23.53], [3.828, 9.247, 22.136], [9.033, 5.494, 20.024], [7.294, 1.36, 19.884], [0.324, 3.994, 22.137], [3.949, 6.892, 16.34], [0.837, 3.862, 15.612], [9.702, 1.867, 14.398], [2.046, 5.285, 19.307], [7.247, 5.187, 18.185], [8.226, 0.161, 17.144], [9.106, 8.275, 16.638], [2.677, 8.887, 14.503], [2.02, 8.634, 12.621], [3.637, 7.234, 14.424], [7.214, 2.618, 18.263], [0.428, 7.954, 18.188], [3.93, 7.473, 18.273], [0.385, 0.909, 13.369], [1.628, 0.237, 14.485], [5.645, 2.785, 16.393], [7.025, 3.274, 12.726], [5.661, 9.997, 17.044], [6.609, 0.94, 14.633], [4.233, 10.49, 14.378], [8.87, 3.393, 16.528], [6.583, 8.913, 14.418], [9.698, 4.052, 14.855], [9.597, 5.9, 15.301], [9.582, 4.531, 12.873], [0.2, 7.004, 16.428], [5.537, 3.991, 18.276], [9.398, 9.331, 18.425]]}, "structure_after_r2SCAN": {"cell_angstrom": [10.5, 10.5, 29.0], "elements": "O O O Si O Si O Si O O O Si Si O Si O Si O O Si O O O Si Si O O O Si Si O Si O Si O Si O Si O Si O O Si O Si O O O O Si O O O O O O O O O O Si O Si O Si O O O O O Si O O O O O Hf O Hf Hf Hf Hf O O O O Hf O O Hf O O Hf O O Hf O O Hf O O O Hf O O O O Hf O Hf Hf O O O Hf O Hf O Hf O Hf O O Hf O O O O O O O O O O Hf Hf O Hf O Hf O O Hf O Ta O O O O O O Nb O O O O O Ta O O Ta O O O O O Ta O O Ta Ta Nb", "tags": "0001011001011100000101101101110001101010100110110100101011000011010100011111211122112121222222122211211121212212221112121112222121121121221221121111111111111111111111111111", "positions_angstrom": [[5.747, 2.725, 7.389], [1.735, 3.892, 5.42], [0.318, 4.396, 7.567], [6.387, 2.932, 8.823], [6.294, 5.914, 7.249], [3.858, 4.275, 10.202], [1.464, 4.806, 12.621], [0.259, 4.372, 5.939], [9.318, 0.576, 5.159], [6.742, 5.006, 11.898], [5.131, 6.697, 5.153], [0.539, 8.367, 11.78], [1.045, 4.94, 8.95], [1.21, 2.131, 12.608], [8.843, 1.992, 5.819], [10.344, 5.91, 5.536], [7.461, 5.685, 8.351], [9.013, 8.357, 5.798], [1.593, 8.544, 7.523], [6.318, 9.145, 11.02], [6.5, 4.325, 5.198], [5.57, 9.043, 9.594], [10.203, 9.655, 12.435], [5.953, 2.95, 5.8], [1.558, 8.048, 9.058], [6.215, 7.649, 11.667], [3.918, 0.04, 8.385], [0.148, 4.659, 10.299], [0.082, 5.206, 11.857], [4.227, 8.959, 8.731], [9.634, 3.344, 5.329], [9.035, 6.769, 6.0], [1.346, 0.962, 8.191], [2.293, 3.405, 12.679], [4.565, 5.71, 10.602], [6.416, 5.857, 5.62], [0.569, 8.685, 10.171], [2.049, 9.017, 6.04], [7.04, 1.566, 9.366], [10.226, 0.905, 8.222], [7.068, 6.409, 9.706], [4.352, 7.884, 7.492], [3.193, 3.701, 6.148], [1.152, 6.525, 8.861], [6.093, 6.183, 10.992], [0.735, 9.336, 5.183], [3.04, 8.343, 9.641], [2.6, 4.46, 9.171], [9.304, 1.963, 7.388], [5.749, 10.077, 13.762], [8.743, 6.346, 7.573], [9.842, 10.011, 7.495], [7.676, 3.319, 14.32], [4.4, 3.028, 5.235], [7.754, 9.851, 10.671], [3.531, 5.275, 6.629], [5.14, 3.393, 9.728], [3.217, 3.38, 11.366], [7.236, 1.981, 5.484], [2.794, 10.474, 6.147], [9.833, 9.723, 5.895], [7.792, 6.409, 5.045], [8.14, 0.901, 10.367], [8.093, 1.855, 11.691], [3.943, 6.858, 6.256], [9.641, 0.957, 9.735], [7.516, 4.09, 8.668], [10.414, 6.84, 11.936], [2.828, 7.73, 5.442], [3.059, 2.506, 7.27], [2.815, 0.906, 7.5], [5.676, 10.13, 12.136], [5.667, -0.031, 19.644], [5.482, 2.602, 12.929], [3.219, 3.289, 13.958], [2.945, 2.141, 16.254], [0.297, 5.243, 23.267], [5.359, 5.115, 19.474], [9.032, 3.87, 18.341], [0.239, 1.294, 19.472], [2.048, 7.907, 22.162], [7.296, 5.244, 23.267], [9.057, 2.485, 19.985], [3.297, 10.201, 18.706], [7.298, 6.496, 21.684], [5.806, 6.881, 15.986], [9.046, 7.907, 22.165], [3.792, 2.942, 18.421], [7.295, 3.772, 21.879], [5.544, 2.656, 22.169], [0.296, 9.022, 21.88], [9.045, 4.096, 23.694], [7.298, -0.009, 23.273], [7.294, 1.245, 21.692], [0.424, 2.78, 18.136], [0.296, -0.01, 23.274], [5.551, 9.344, 23.695], [2.046, 4.093, 23.697], [7.616, 1.639, 15.987], [2.015, 1.967, 20.115], [7.299, 9.024, 21.876], [5.435, 7.651, 20.082], [7.115, 6.372, 19.46], [8.9, -0.072, 19.581], [5.541, 1.288, 23.646], [4.303, 4.767, 16.895], [2.045, 6.536, 23.635], [0.348, 6.371, 19.485], [5.546, 6.538, 23.637], [3.795, 5.243, 23.265], [2.071, 3.731, 17.125], [3.793, 3.77, 21.877], [9.044, 9.342, 23.698], [9.048, 1.286, 23.646], [7.068, 8.461, 16.165], [9.313, 7.875, 19.823], [4.837, 9.008, 18.468], [2.044, 1.283, 23.648], [4.302, 1.936, 14.904], [5.544, 4.098, 23.691], [3.862, 1.307, 19.604], [7.213, 7.929, 18.219], [2.017, 5.786, 16.287], [2.044, 2.653, 22.172], [0.296, 6.495, 21.682], [3.797, 6.496, 21.682], [2.049, 9.341, 23.692], [0.994, 7.882, 14.922], [9.049, 6.536, 23.639], [0.366, -0.215, 18.136], [2.039, 7.456, 20.125], [0.296, 1.243, 21.69], [3.239, 8.468, 16.139], [10.308, 5.336, 17.653], [9.044, 2.655, 22.171], [3.574, 6.144, 19.654], [3.793, 1.244, 21.69], [5.549, 7.907, 22.163], [5.68, 2.525, 19.961], [3.798, -0.01, 23.273], [3.801, 9.023, 21.879], [8.972, 5.313, 19.792], [7.281, 1.071, 19.642], [0.296, 3.77, 21.88], [3.975, 6.598, 16.094], [0.828, 3.557, 15.386], [9.462, 1.488, 14.487], [2.023, 5.037, 19.069], [7.206, 4.876, 17.958], [8.224, -0.121, 16.884], [9.133, 8.022, 16.44], [2.68, 8.688, 14.352], [1.989, 8.482, 12.493], [3.62, 7.027, 14.207], [7.289, 2.309, 18.031], [0.524, 7.734, 17.934], [3.968, 7.169, 18.018], [0.269, 0.696, 13.431], [1.506, -0.027, 14.497], [5.705, 2.646, 16.255], [7.083, 3.254, 12.576], [5.66, 9.669, 16.842], [6.376, 0.868, 14.544], [4.149, 10.289, 14.204], [8.883, 3.239, 16.367], [6.626, 8.841, 14.248], [9.675, 3.868, 14.698], [9.603, 5.682, 15.096], [9.471, 4.325, 12.698], [0.247, 6.769, 16.228], [5.568, 3.676, 18.042], [9.464, 9.085, 18.187]]}, "run_times": ["melt and quench of 2 cells with the learned potential PET-MAD, 64 runs (172 atoms): 3,466 to 6,627 s each on 4 vCPUs (AMD EPYC, Intel Xeon).", "r²SCAN relaxation, 128 runs (172 atoms): 137 to 808 s each on 16 vCPUs (AMD EPYC, Intel Xeon).", "HSE06 single point, 4 runs (172 atoms): 474 to 618 s each on 16 vCPUs (AMD EPYC)."]}